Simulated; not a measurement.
{"formula": "CsYbCoO3", "space_group": "Cmcm", "property": "Bader charges", "method": {"name": "r²SCAN+U (U = 2.3 eV on Co), with Bader's analysis of the density", "program": "our DFT code", "known_error": "In our tests on over 100 crystals, our DFT code's and VASP's mean charges of an element differed by 0.01 e in the median, and by about 0.3 e at most, in perchlorates, where our DFT code's match a calculation with all the electrons."}, "notes": ["A Bader charge is not an oxidation state: in a salt it's usually smaller, and in an alloy it also counts how the atoms share the space.", "Our own script averages the atoms' charges, and gives any maximum of the density on a bond between two like atoms of a non-metal or metalloid to those atoms.", "The values leave out spin–orbit coupling.", "The remaining notes are on the crystal's structure and ground state.", "r²SCAN binds trivalent Yb too weakly, by about 0.6 eV for each Yb atom beyond its usual error, and divalent YbCl₂ by 0.4, in our tests against measurement. It also puts Yb's filled 4f levels too high, which narrows the gap of a compound of divalent Yb or closes it.", "Beside the open 4f shell of trivalent Ce, Eu or Yb, the gap in r²SCAN+U usually opens at the 4f levels, and was 4 to 8 times too narrow in our tests on five oxides.", "r²SCAN+U can choose the wrong magnetic order, or give one to a crystal that really has none."], "caution": "The crystal's structure or ground state is in some doubt; see the notes after the results.", "structure": {"cell": {"a": 3.525, "b": 13.249, "c": 9.089}, "sites": [["Cs", "4c", 0, 0.2753, 0.25], ["Yb", "4a", 0, 0, 0], ["Co", "4c", 0, 0.5484, 0.25], ["O", "4c", 0, 0.9724, 0.25], ["O", "8f", 0, 0.3994, 0.5522]], "relaxed_in": "r²SCAN+U (U = 2.3 eV on Co)", "starting_structure": "a calculated one from the Open Quantum Materials Database"}, "values": {"mean_charges_e": {"Cs": 0.84, "Yb": 2.07, "Co": 1.19, "O": -1.37}, "mean_basin_volumes_Å3": {"Cs": 33.7, "Yb": 12.7, "Co": 10.9, "O": 16.3}}, "ground_state": {"method": "r²SCAN+U", "program": "our DFT code", "energy_above_hull_meV_per_atom": 27, "magnetic_order": "antiferromagnetic"}, "notes_on_the_results": {"notes": ["The remaining notes are on the crystal's structure and ground state.", "The ground state's band edges weren't searched for again with spin–orbit coupling, so its gap with that may be too wide."]}, "run_times": {"this_property": ["Our DFT code, r²SCAN+U single point with Bader charges (24 atoms, 96 k-points, spin-polarised): 4.0 min on 16 vCPUs (Intel Xeon)."]}}